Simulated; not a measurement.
{"formula": "MnCoGe4", "space_group": "I4/m", "property": "orbital make-up of the electronic states", "method": {"name": "r²SCAN, with Löwdin's projections of the states", "program": "our DFT code", "known_error": "In our tests on 61 crystals, our DFT code and VASP agreed within 0.05 eV on a centre and 1 point on a share nine times in ten, but another choice of orbitals often changes a share by 10 to 60% of itself, and typically moves a centre by 0.1 eV, or by 0.3 for an early metal's d and 0.7 for a metal's p."}, "notes": ["Our DFT code projects the states on free atoms' orbitals, made orthogonal by Löwdin's method, and our own script averages over energy, so counts and shares are approximate.", "A shell's centre is the mean energy of the middle 80% of its filled states, over all its element's atoms, and its marks are the means around their 10% and 90% points. Its count includes its share of the bonds, so a formally empty shell has one too.", "Energies are from the Fermi level, and states are counted down to −12 eV, or −17 for Ge 4s and Ge 4p. A shell may have gaps between its marks, so its centre is a mean and needn't be a level. Weight in a distant band can pull a mark far out, and the centre too.", "Densities of states are of both spins, and are converged to about 5%, except beside narrow peaks and in dips. Those at the Fermi level are averaged over about 0.1 eV, so beside a steep edge they take in its tail.", "The rest of the states lies in shells that aren't named, such as most elements' outer s, or in no orbital, as between the atoms. Most metals' empty p shells aren't projected on, so their neighbours' counts and shares take in part of that weight.", "The remaining notes are on the crystal's structure and ground state.", "r²SCAN puts the magnetic metals Cr, Fe and Co too low in energy beside many of their compounds, so one that has been made can seem unstable, most of all where that element is among its competing phases.", "r²SCAN can give a metal moments that are too large, or that the real one lacks, and can choose the wrong order."], "caution": "The crystal's structure or ground state is in some doubt; see the notes after the results.", "values": {"filled_shells": {"Mn 3d": {"electrons_per_atom": 5.7, "centre_eV": -3.02, "lower_mark_eV": -5.0, "upper_mark_eV": -1.1}, "Co 3d": {"electrons_per_atom": 7.9, "centre_eV": -2.42, "lower_mark_eV": -4.3, "upper_mark_eV": -1.1}, "Ge 4s": {"electrons_per_atom": 1.5, "centre_eV": -8.69, "lower_mark_eV": -12.4, "upper_mark_eV": -3.2}, "Ge 4p": {"electrons_per_atom": 2.7, "centre_eV": -4.29, "lower_mark_eV": -10.0, "upper_mark_eV": -1.2}}, "states_at_the_fermi_level_per_eV_per_atom": 0.23, "mean_states_per_eV_per_atom_in_ranges_from_the_fermi_level": {"−1.5 to 0 eV": 0.49, "−0.3 to 0 eV": 0.2, "0 to 0.3 eV": 0.37, "0 to 1.5 eV": 0.55}, "shares_at_the_fermi_level_percent": {"Ge 4p": 38, "Co 3d": 24, "Mn 3d": 20, "Ge 4s": 12, "the rest": 5}, "states_at_the_fermi_level_per_eV_per_atom_of_its_element": {"Mn 3d": 0.28, "Co 3d": 0.33, "Ge 4s": 0.043, "Ge 4p": 0.13}}, "structure": {"cell": {"a": 5.869, "c": 10.531}, "sites": [["Mn", "2a", 0, 0, 0], ["Mn", "2b", 0, 0, 0.5], ["Co", "4e", 0, 0, 0.2389], ["Ge", "16i", 0.1496, 0.3409, 0.3634]], "relaxed_in": "r²SCAN", "starting_structure": "a calculated one from the Alexandria database"}, "ground_state": {"method": "r²SCAN", "program": "our DFT code", "energy_above_hull_meV_per_atom": 163, "magnetic_order": "ferrimagnetic"}, "notes_on_the_results": {"notes": ["Within 1.5 eV of the Fermi level the density of states, per eV and atom and averaged over about 0.1 eV, is highest (0.83) at −1.35 eV. Within 1.5 eV of the Fermi level it is lowest (0.20) at −0.15 eV.", "The remaining notes are on the crystal's structure and ground state.", "The crystal's relaxation began in space group I4/mcm with 12 atoms in the primitive cell, and didn't keep that symmetry.", "Against the structure on which the magnetic orders were first compared, the lowest one's relaxation strains the crystal by up to 2.2% and shifts atoms by up to 0.11 Å."]}, "run_times": {"this_property": ["Our DFT code, r²SCAN single point with density of states (12 atoms, 7×7×7 k-mesh, 13×13×13 k-mesh for the density of states, spin-polarised): 72 s on 16 vCPUs (AMD EPYC)."]}}